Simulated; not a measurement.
{"series": "Si in place of Ti at the grain boundaries of TiN (rock salt)", "what_changes": "the boundary", "about": "These values are gathered from the members' own records, and the series may have further members that aren't given here. A pair of members is compared in the methods that have both. The methods disagree on it if two put it in opposite orders, each by more than any stated margin, and it's otherwise too close to tell if one is within that margin. Signs are counted likewise. A percentage is null where the mean size is within the margin. Agreement between methods doesn't show that they're right.", "quantities": [{"quantity": "segregation energy, in eV: the guest's lowest form at the boundary less its lowest in the bulk, so negative where it's bound", "methods_and_checks": ["r²SCAN relaxations, from a learned potential's search, with the other methods as single points on those structures, scaled to their own lattices. They're at 0 K, with one guest in a small periodic cell. A guest is kept to its named sort of site, in the bulk too, though it may prefer another. In our tests on 6 cases in conducting compounds, twice the area moved the lowest segregation energy by 0.03 eV on average (3% of the mean size, and at most 0.05 eV), and the change in the work of separation by 0.02 eV on average (2% of the mean size, and at most 0.03 eV). Harder searches on other potentials found a form over 0.05 eV lower, in the bulk or at the boundary, in 1 of 20 random cases, and on the faces in 1 of 20. The wider cells were of NiAl, RuAl and TiN, the searches were in those, ZrN and TaN, and neither had a silicide or an antisite. Too few measurements could be compared to pass or fail our segregation energies in conducting compounds. Against the only one, a loosely measured free energy in NiAl, r²SCAN bound the guest too strongly, by 438% of the measured size."], "members": [{"member": "Σ5 (210)[001] symmetric tilt boundary", "r²SCAN": -0.93, "PBEsol": -0.24, "RPBE": -0.64}, {"member": "Σ5 (310)[001] symmetric tilt boundary", "r²SCAN": -0.46, "PBEsol": -0.26, "RPBE": -0.3}, {"member": "Σ3 (112)[1-10] symmetric tilt boundary", "r²SCAN": -1.03, "PBEsol": -0.78, "RPBE": -0.88}], "agreement": {"margin": 0.05, "all methods": {"on_each_member's_sign": {"agree": 3, "disagree": 0}, "on_each_pair's_order": {"agree": 2, "disagree": 0, "too_close_to_tell": 1}}, "PBEsol against r²SCAN": {"on_each_member's_sign": {"agree": 3, "disagree": 0}, "on_each_pair's_order": {"agree": 2, "disagree": 0, "too_close_to_tell": 1}, "mean_difference": 0.38, "mean_absolute_difference_as_percent_of_the_mean_size": 47.1, "mean_absolute_difference_in_changes_between_members_as_percent_of_their_mean_size": 86.0}, "RPBE against r²SCAN": {"on_each_member's_sign": {"agree": 3, "disagree": 0}, "on_each_pair's_order": {"agree": 3, "disagree": 0}, "mean_difference": 0.2, "mean_absolute_difference_as_percent_of_the_mean_size": 24.8, "mean_absolute_difference_in_changes_between_members_as_percent_of_their_mean_size": 24.6}}}, {"quantity": "change in the ideal work of separation, in eV for each guest, when the boundary is parted into two free faces, with the guest in its lowest form on or just under either face", "methods_and_checks": ["r²SCAN relaxations, from a learned potential's search, with the other methods as single points on those structures, scaled to their own lattices. They're at 0 K, with one guest in a small periodic cell. A guest is kept to its named sort of site, in the bulk too, though it may prefer another. In our tests on 6 cases in conducting compounds, twice the area moved the lowest segregation energy by 0.03 eV on average (3% of the mean size, and at most 0.05 eV), and the change in the work of separation by 0.02 eV on average (2% of the mean size, and at most 0.03 eV). Harder searches on other potentials found a form over 0.05 eV lower, in the bulk or at the boundary, in 1 of 20 random cases, and on the faces in 1 of 20. The wider cells were of NiAl, RuAl and TiN, the searches were in those, ZrN and TaN, and neither had a silicide or an antisite. Too few measurements could be compared to pass or fail our changes to cohesion in conducting compounds. r²SCAN had the right sign for 0 of 2 guests that mechanical tests find to strengthen NiAl's boundaries, or for 2 of 2 with the guest left where the cut finds it. No other compound was checked."], "members": [{"member": "Σ5 (210)[001] symmetric tilt boundary", "r²SCAN": -0.68, "PBEsol": -0.53, "RPBE": -0.67}, {"member": "Σ5 (310)[001] symmetric tilt boundary", "r²SCAN": -0.74, "PBEsol": -0.63, "RPBE": -0.77}, {"member": "Σ3 (112)[1-10] symmetric tilt boundary", "r²SCAN": -1.22, "PBEsol": -1.09, "RPBE": -1.47}], "agreement": {"margin": 0.05, "all methods": {"on_each_member's_sign": {"agree": 3, "disagree": 0}, "on_each_pair's_order": {"agree": 3, "disagree": 0}}, "PBEsol against r²SCAN": {"on_each_member's_sign": {"agree": 3, "disagree": 0}, "on_each_pair's_order": {"agree": 3, "disagree": 0}, "mean_difference": 0.13, "mean_absolute_difference_as_percent_of_the_mean_size": 14.8, "mean_absolute_difference_in_changes_between_members_as_percent_of_their_mean_size": 7.4}, "RPBE against r²SCAN": {"on_each_member's_sign": {"agree": 3, "disagree": 0}, "on_each_pair's_order": {"agree": 3, "disagree": 0}, "mean_difference": -0.09, "mean_absolute_difference_as_percent_of_the_mean_size": 11.0, "mean_absolute_difference_in_changes_between_members_as_percent_of_their_mean_size": 48.1}}}]}